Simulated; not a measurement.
{"formula": "AuCN", "space_group": "P6mm", "property": "band gap", "method": {"name": "HSE06, without phonons or spin–orbit coupling, but for the values that name the coupling", "program": "dft", "known_error": "In our tests on 150 semiconductors to which it gave 1 to 4 eV, HSE06 missed the measured gap by 0.3 eV on average, and was up to about 1 eV too narrow in ionic ones."}, "notes": ["The change that spin–orbit coupling makes to the gap is from HSE06 made self-consistent with it.", "In our tests on 16 gaps under 4 eV, HSE06 with the coupling was 0.2 eV narrower than measured on average, and it can be 1 eV narrower in an ionic crystal."], "values": {"band_gap_eV": 1.53, "gap_type": "indirect", "valence_top_at": "K", "conduction_bottom_at": "L", "least_direct_gap_eV": 2.02, "least_direct_gap_at": "L", "band_gap_with_spin_orbit_eV": 1.41, "least_direct_gap_with_spin_orbit_eV": 1.75}, "structure": {"cell": {"a": 3.325, "c": 5.073}, "sites": [["Au", "1a", 0, 0, 0], ["C", "1a", 0, 0, 0.3804], ["N", "1a", 0, 0, 0.6082]], "relaxed_in": "r²SCAN+rVV10", "starting_structure": "a calculated one from the Materials Project"}, "ground_state": {"method": "r²SCAN+rVV10", "program": "dft", "energy_above_hull_meV_per_atom": 396, "band_gap_eV": 1.0, "band_gap_with_spin_orbit_eV": 0.86, "magnetic_order": "none"}, "run_times": {"this_property": ["HSE06 single point with band energies, 2 runs (3 atoms): 7 s (100 k-points, bands at 4 k-points) and 12 s (384 k-points, bands at 2 k-points) on 16 vCPUs (AMD EPYC).", "HSE06+SOC single point with band energies (3 atoms, 100 k-points, bands at 4 k-points): 17 s on 16 vCPUs (AMD EPYC).", "Together these used 9.6 vCPU-minutes."]}}